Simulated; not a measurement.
{"formula": "BaMgP2O7", "space_group": "P2_1/c", "property": "lattice thermal conductivity", "of": {"temperature_K": 300}, "method": {"name": "the phonons' Boltzmann equation with three-phonon, four-phonon and isotope scattering, and wave-like tunnelling between branches, on forces from r²SCAN", "program": "The DFT code, and phono3py 4.13, with our own scripts for the force constants, the four-phonon rates and the isotopes' scattering", "known_error": "In our test of r²SCAN near 300 K on 44 crystals that are bonded in three dimensions, it lay typically 13% above single crystals' measured values and 50% above polycrystals', and one in ten was off by a factor of 2. Our first tests had four-phonon rates from the quartic constants alone. With this record's method, on r²SCAN's or r²SCAN+rVV10's forces from the DFT code, 68 crystals' conductivities near 300 K lay a median of 12% above their measured values, and missed them by a factor of 1.3 on average. Most of those have no molecular ion."}, "notes": ["The conductivity is a mean over directions, for the perfect lattice as it is at 0 K, whether or not that survives to this temperature.", "The force constants were fitted to the forces in 70 randomly displaced supercells, with Born charges found by perturbation theory with r²SCAN.", "The strongest bonds set the cubic forces' share, which says little of a loosely held atom.", "The carriers' medians are weighted by the heat that each mode carries, and that of the free path needn't be the product of the other two. These medians follow whichever modes still carry the heat, so more scattering can raise them.", "Branches are counted from the lowest at each wavevector.", "The phonons' mesh has 105 wavevectors, and a listed mode's share of the heat is that of all its equivalent wavevectors together. The modes nearest Γ also stand for the longer waves that the mesh misses, so their shares, and those of the lowest frequencies, depend on the mesh.", "Tunnelling between branches is in the conductivity, and is left out of the shares of the heat and of the medians.", "Wavevectors q are in the reciprocal axes of the conventional cell.", "The remaining notes are on the crystal's structure and ground state.", "The gap in r²SCAN is typically 20 to 30% too narrow, by our tests."], "structure": {"cell": {"a": 5.494, "b": 8.567, "c": 13.722, "beta": 112.14}, "sites": [["Ba", "4e", 0.0569, 0.3737, 0.2967], ["Mg", "4e", 0.3339, 0.1643, 0.1243], ["P", "4e", 0.3047, 0.6848, 0.5182], ["P", "4e", 0.3978, 0.5615, 0.1683], ["O", "4e", 0.0664, 0.655, 0.4189], ["O", "4e", 0.2543, 0.6423, 0.0554], ["O", "4e", 0.2934, 0.6353, 0.2471], ["O", "4e", 0.3094, 0.0978, 0.2917], ["O", "4e", 0.3266, 0.5774, 0.6095], ["O", "4e", 0.3244, 0.1084, 0.6531], ["O", "4e", 0.4385, 0.1888, 0.9997]], "relaxed_in": "r²SCAN", "starting_structure": "a measured one from the Crystallography Open Database"}, "values": {"conductivity_W_per_m_K": 1.5, "conductivity_by_axis_W_per_m_K": {"a": 1.5, "b": 1.9, "c": 1.1}, "principal_conductivities_W_per_m_K": [1.1, 1.5, 1.9], "isotopically_pure_conductivity_W_per_m_K": 1.5, "conductivity_in_100_nm_grains_W_per_m_K": 1.3, "conductivity_by_axis_within_one_100_nm_grain_W_per_m_K": {"a": 1.2, "b": 1.6, "c": 0.99}, "frequency_below_which_heat_is_carried_in_100_nm_grains_cm-1": {"50%": 52, "90%": 238}, "percent_of_heat_by_the_lowest_three_branches_in_100_nm_grains": 57, "lattice_thermal_diffusivity_mm2_per_s": 0.74, "isochoric_heat_capacity_MJ_per_m3_K": 2.02, "heat_carriers": {"median_free_path_nm": 21, "median_speed_km_per_s": 2.7, "median_lifetime_ps": 6.5, "percent_of_heat_capacity_that_carries_half_the_heat": 0.43}, "frequency_below_which_heat_is_carried_cm-1": {"50%": 47, "90%": 194}, "percent_of_heat_by_frequency_cm-1": {"0 to 50": 57, "50 to 100": 20, "100 to 150": 7, "150 to 200": 6, "200 to 250": 2, "250 to 300": 1, "300 to 350": 1, "350 to 400": 1, "over 400": 4}, "percent_of_heat_by_branch": {"1": 23, "2": 29, "3": 13, "4": 3, "5": 1, "6": 1, "7 to 132": 28}, "modes_that_carry_the_most_heat": [{"branch": 2, "at": "q = (0, 1/5, 0)", "equivalent_wavevectors": 2, "frequency_cm-1": 29, "speed_km_per_s": 3.7, "lifetime_ps": 25, "percent_of_heat": 6.7}, {"branch": 2, "at": "q = (1/7, 0, 0)", "equivalent_wavevectors": 2, "frequency_cm-1": 34, "speed_km_per_s": 3.5, "lifetime_ps": 16, "percent_of_heat": 4.7}, {"branch": 3, "at": "q = (1/7, 0, 0)", "equivalent_wavevectors": 2, "frequency_cm-1": 49, "speed_km_per_s": 4.9, "lifetime_ps": 7.6, "percent_of_heat": 4.3}, {"branch": 1, "at": "q = (0, 1/5, 0)", "equivalent_wavevectors": 2, "frequency_cm-1": 24, "speed_km_per_s": 2.9, "lifetime_ps": 24, "percent_of_heat": 4.1}, {"branch": 2, "at": "q = (0, 0, 1/3)", "equivalent_wavevectors": 2, "frequency_cm-1": 27, "speed_km_per_s": 2.8, "lifetime_ps": 22, "percent_of_heat": 4.0}, {"branch": 1, "at": "q = (1/7, 0, 0)", "equivalent_wavevectors": 2, "frequency_cm-1": 27, "speed_km_per_s": 3.1, "lifetime_ps": 15, "percent_of_heat": 3.5}, {"branch": 2, "at": "q = (1/7, 1/5, 0)", "equivalent_wavevectors": 4, "frequency_cm-1": 38, "speed_km_per_s": 2.7, "lifetime_ps": 10, "percent_of_heat": 3.0}, {"branch": 2, "at": "q = (0, 1/5, 1/3)", "equivalent_wavevectors": 4, "frequency_cm-1": 39, "speed_km_per_s": 3.1, "lifetime_ps": 7.5, "percent_of_heat": 2.7}], "heat_capacity_weighted_anharmonic_linewidth_percent_of_frequency": 3.0, "cubic_forces_at_classical_thermal_displacements_percent_of_harmonic": 14, "four_phonon_percent_of_heat_carrying_phonons_scattering": 10, "tunnelling_percent_of_conductivity": 28}, "ground_state": {"method": "r²SCAN", "program": "dft", "energy_above_hull_meV_per_atom": 0, "magnetic_order": "none"}, "notes_on_the_results": {"notes": ["The isotopes' scattering is by Tamura's formula, with each atom's density of modes from our own sum over 7,575 wavevectors, in place of phono3py's widths.", "The four-phonon rates are our own sum of the golden rule. Beside the quartic constants, their amplitude has the cubic ones in second order, which cancel much of the quartic term where stiff bonds swing.", "Resonances, which the three-phonon rates already count, are subtracted from the four-phonon ones, and a rate that then falls below zero is set to zero.", "The direction of the lowest principal value lies 4° from the normal to a and b.", "The mean conductivity may not be converged, since in the relaxation-time approximation it changes by 12% between a coarser mesh of phonons and this one.", "The conductivity along c may not be converged, since the mesh of phonons has no more wavevectors along c than the coarser one that checks it.", "The value along b is rough, since in the relaxation-time approximation it changes by 23% between a coarser mesh of phonons and this one.", "The conductivity would be 9% higher without four-phonon scattering, and unchanged in the relaxation-time approximation.", "Our own correction for the longest sound waves, which phono3py's mesh samples poorly, gives 16% of the conductivity.", "The grains' walls are taken to scatter every phonon. The conductivity in grains includes 0.42 W/(m K) of tunnelling, which was calculated again with the walls' scattering added to the modes' widths. The values by axis within one grain include tunnelling.", "Tunnelling isn't calculated again for the mean values without four-phonon scattering and with one isotope of each element, but is held at 0.42 W/(m K).", "By the fitted force constants, the lowest optical mode at Γ is 53 cm⁻¹, with 67% of its kinetic energy on Ba and 26% on O; and the lowest mode of the waves that double the cell, at q = (0, 0, 1/2), is 36 cm⁻¹, with 50% of its kinetic energy on Ba, 30% on O and 15% on P. Under 40 cm⁻¹ the fit can be off by tens of cm⁻¹, and can hide a weak instability. A mode can be low because its atoms are heavy, so these shares needn't show which atom is held most loosely.", "A separate calculation of its harmonic spectrum, by frozen waves, found no imaginary mode at its own wavevectors."]}, "run_times": {"this_property": ["Drawing of randomly displaced supercells: 4 s on 4 vCPUs (AMD EPYC).", "r²SCAN single point, 74 runs: from 11 s (132 atoms, 2 k-points) to 54 s (220 atoms, 4 k-points) on 16 vCPUs (AMD EPYC), summing to 29 min.", "r²SCAN DFPT permittivity and Born charges with their ground state (44 atoms, 20 k-points, further k-points of its own for the field's response): 42 s on 16 vCPUs (AMD EPYC).", "phono3py and our own script, phonon Boltzmann transport with three-phonon scattering and randomly sampled four-phonon processes, after a fit of force constants to given forces (44 atoms, 105 three-phonon q-points): 27 min on 16 vCPUs (AMD EPYC).", "Together these used 15 vCPU-hours."]}}